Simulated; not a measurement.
{"series": "recombinative desorption, as the site changes (reaction: CH₃* + H* → CH₄(g); crystal: Si; face: (001)-2×1 with rebonded SB steps; cover of the other sites: none)", "what_changes": "the site", "about": "These values are gathered from the members' own records, and the series may have further members that aren't given here. A pair of members is compared in the methods that have both. The methods disagree on it if two put it in opposite orders, each by more than any stated margin, and it's otherwise too close to tell if one is within that margin. Signs are counted likewise. A percentage is null where the mean size is within the margin. Agreement between methods doesn't show that they're right.", "quantities": [{"quantity": "the barrier from the lowest earlier minimum on the surface to the saddle, in eV", "methods_and_checks": ["Plane-wave PAW DFT on slabs in the DFT code, with no zero-point terms. A learned potential proposed the structures, r²SCAN+rVV10 converged them, and any other method is a single point on those. This sort of step missed our check against measurements. Against 6 measured barriers to the desorption of H₂ from Si, Ge and diamond, and of HCl and HBr from Ge, with zero-point terms added and the lowest of our mechanisms for each, r²SCAN+rVV10 was off by 0.33 eV on average (15% of their mean size), and too high in 4. On the same structures the error was 0.34 eV (15%) in HSE06-D3(BJ), 0.43 eV (19%) in rev-vdW-DF2, 0.49 eV (21%) in RPBE. Of 8 differences over 0.3 eV between those cases, r²SCAN+rVV10 had the right sign in 8, and was off by 0.63 eV (39%) on average. Most of the references rest on desorption peaks with an assumed prefactor, and are uncertain by about 15%. The largest misses, on diamond, are each for one mechanism. RPBE has no dispersion term, so can put a state that dispersion binds, as it does a large adsorbed molecule, far too high. The methods' agreement is therefore also counted without it."], "members": [{"member": "at the two atoms of the upper terrace's last dimer (Si–CH₃ and Si–H)", "note": "Its own record lists a doubt.", "r²SCAN+rVV10": 2.83, "HSE06-D3(BJ)": 2.83, "rev-vdW-DF2": 2.66, "RPBE": 2.69}, {"member": "at two neighbouring rebonded atoms at a step's foot (Si–CH₃ and Si–H)", "note": "Its own record lists a doubt.", "r²SCAN+rVV10": 2.86, "HSE06-D3(BJ)": 2.87, "rev-vdW-DF2": 2.84, "RPBE": 2.88}], "agreement": {"margin": 0.03, "all methods but RPBE": {"on_each_member's_sign": {"agree": 2, "disagree": 0}, "on_each_pair's_order": {"agree": 0, "disagree": 0, "too_close_to_tell": 1}}, "all methods": {"on_each_member's_sign": {"agree": 2, "disagree": 0}, "on_each_pair's_order": {"agree": 0, "disagree": 0, "too_close_to_tell": 1}}, "HSE06-D3(BJ) against r²SCAN+rVV10": {"on_each_member's_sign": {"agree": 2, "disagree": 0}, "on_each_pair's_order": {"agree": 0, "disagree": 0, "too_close_to_tell": 1}, "mean_difference": 0.005, "mean_absolute_difference_as_percent_of_the_mean_size": 0.2, "mean_absolute_difference_in_changes_between_members_as_percent_of_their_mean_size": null}, "rev-vdW-DF2 against r²SCAN+rVV10": {"on_each_member's_sign": {"agree": 2, "disagree": 0}, "on_each_pair's_order": {"agree": 0, "disagree": 0, "too_close_to_tell": 1}, "mean_difference": -0.095, "mean_absolute_difference_as_percent_of_the_mean_size": 3.3, "mean_absolute_difference_in_changes_between_members_as_percent_of_their_mean_size": null}, "RPBE against r²SCAN+rVV10": {"on_each_member's_sign": {"agree": 2, "disagree": 0}, "on_each_pair's_order": {"agree": 0, "disagree": 0, "too_close_to_tell": 1}, "mean_difference": -0.06, "mean_absolute_difference_as_percent_of_the_mean_size": 2.8, "mean_absolute_difference_in_changes_between_members_as_percent_of_their_mean_size": null}}}, {"quantity": "the largest rise on the whole way from the reactants to the products, any desorption included, in eV", "methods_and_checks": ["Plane-wave PAW DFT on slabs in the DFT code, with no zero-point terms. A learned potential proposed the structures, r²SCAN+rVV10 converged them, and any other method is a single point on those. This sort of step missed our check against measurements. Against 6 measured barriers to the desorption of H₂ from Si, Ge and diamond, and of HCl and HBr from Ge, with zero-point terms added and the lowest of our mechanisms for each, r²SCAN+rVV10 was off by 0.33 eV on average (15% of their mean size), and too high in 4. On the same structures the error was 0.34 eV (15%) in HSE06-D3(BJ), 0.43 eV (19%) in rev-vdW-DF2, 0.49 eV (21%) in RPBE. Of 8 differences over 0.3 eV between those cases, r²SCAN+rVV10 had the right sign in 8, and was off by 0.63 eV (39%) on average. Most of the references rest on desorption peaks with an assumed prefactor, and are uncertain by about 15%. The largest misses, on diamond, are each for one mechanism. RPBE has no dispersion term, so can put a state that dispersion binds, as it does a large adsorbed molecule, far too high. The methods' agreement is therefore also counted without it."], "members": [{"member": "at the two atoms of the upper terrace's last dimer (Si–CH₃ and Si–H)", "note": "Its own record lists a doubt.", "r²SCAN+rVV10": 2.83, "HSE06-D3(BJ)": 2.83, "rev-vdW-DF2": 2.66, "RPBE": 2.69}, {"member": "at two neighbouring rebonded atoms at a step's foot (Si–CH₃ and Si–H)", "note": "Its own record lists a doubt.", "r²SCAN+rVV10": 2.86, "HSE06-D3(BJ)": 2.87, "rev-vdW-DF2": 2.84, "RPBE": 2.88}], "agreement": {"margin": 0.03, "all methods but RPBE": {"on_each_member's_sign": {"agree": 2, "disagree": 0}, "on_each_pair's_order": {"agree": 0, "disagree": 0, "too_close_to_tell": 1}}, "all methods": {"on_each_member's_sign": {"agree": 2, "disagree": 0}, "on_each_pair's_order": {"agree": 0, "disagree": 0, "too_close_to_tell": 1}}, "HSE06-D3(BJ) against r²SCAN+rVV10": {"on_each_member's_sign": {"agree": 2, "disagree": 0}, "on_each_pair's_order": {"agree": 0, "disagree": 0, "too_close_to_tell": 1}, "mean_difference": 0.005, "mean_absolute_difference_as_percent_of_the_mean_size": 0.2, "mean_absolute_difference_in_changes_between_members_as_percent_of_their_mean_size": null}, "rev-vdW-DF2 against r²SCAN+rVV10": {"on_each_member's_sign": {"agree": 2, "disagree": 0}, "on_each_pair's_order": {"agree": 0, "disagree": 0, "too_close_to_tell": 1}, "mean_difference": -0.095, "mean_absolute_difference_as_percent_of_the_mean_size": 3.3, "mean_absolute_difference_in_changes_between_members_as_percent_of_their_mean_size": null}, "RPBE against r²SCAN+rVV10": {"on_each_member's_sign": {"agree": 2, "disagree": 0}, "on_each_pair's_order": {"agree": 0, "disagree": 0, "too_close_to_tell": 1}, "mean_difference": -0.06, "mean_absolute_difference_as_percent_of_the_mean_size": 2.8, "mean_absolute_difference_in_changes_between_members_as_percent_of_their_mean_size": null}}}]}